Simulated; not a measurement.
{"formula": "Zn6GaAl5", "space_group": "Cmmm", "property": "plasma frequency and Fermi velocity", "method": {"name": "r²SCAN", "program": "The DFT code and BoltzTraP2 26.3.1", "known_error": "In our tests on 28 metals, its plasma frequencies missed the measured ones by 13% in the median and were mostly too high, most of all in the magnets Fe and FeSn, at 1.7 and 2.6 times the measured."}, "notes": ["The sums over the Fermi surface are at 300 K, without spin–orbit coupling. The plasma frequency is Drude's, unscreened. All electrons are taken to have one mean free path λ, which isn't calculated. Correlations that make electrons heavier are left out."], "caution": "Some of these results are doubtful; see the notes after them.", "values": {"plasma_frequency_eV": 10.36, "rms_fermi_velocity_1e5_m_per_s": 14.5, "resistivity_times_mean_free_path_1e-16_ohm_m2": 7.07, "lowest_plasma_frequency_eV": 9.86, "highest_plasma_frequency_eV": 10.96, "resistivity_times_mean_free_path_along_best_axis_1e-16_ohm_m2": 6.3, "resistivity_times_mean_free_path_along_worst_axis_1e-16_ohm_m2": 7.76}, "structure": {"cell": {"a": 3.955, "b": 11.812, "c": 7.903}, "sites": [["Zn", "4k", 0, 0, 0.2542], ["Zn", "8n", 0, 0.332, 0.2518], ["Ga", "2b", 0.5, 0, 0], ["Al", "2c", 0.5, 0, 0.5], ["Al", "4i", 0, 0.1661, 0], ["Al", "4j", 0, 0.1667, 0.5]], "relaxed_in": "r²SCAN", "starting_structure": "a calculated one from the Alexandria database"}, "ground_state": {"method": "r²SCAN", "program": "dft", "energy_above_hull_meV_per_atom": 55, "magnetic_order": "none"}, "notes_on_the_results": {"notes": ["The plasma frequency is 10.96 eV along a, 10.23 along b and 9.86 along c, with a root mean square of 10.36. On their own k-mesh, these sums have 0.30 states per eV and atom at the Fermi level.", "The resistivity times λ is 6.30 × 10⁻¹⁶ Ω m² along a, 7.34 along b and 7.76 along c, with a harmonic mean of 7.07.", "These figures aren't quite converged: between the two densest k-meshes that were used, the lowest, the middle and the highest plasma frequency differ by 0.35, 0.45 and 0.30 eV, and their root mean square by 4%.", "A check of the slopes at some points suggests that the interpolation makes the plasma frequency about 4% too low.", "The remaining notes are on the crystal's structure and ground state.", "The crystal's relaxation began in space group P-1 with 12 atoms in the primitive cell, and ended within 0.03 Å of the higher symmetry of space group Cmmm."]}, "run_times": {"this_property": ["r²SCAN single point with band energies, 29 runs (12 atoms, 270 k-points): from 13 s (bands at 211 k-points) to 39 s (bands at 913 k-points) on 16 vCPUs, summing to 11 min.", "BoltzTraP2, band interpolation and Boltzmann transport, 3 runs (12 atoms, 10 bands): from 17 s (631 irreducible k-points) to 27 s (1,730 irreducible k-points) on 4 vCPUs (AMD EPYC), summing to 66 s.", "BoltzTraP2, band interpolation and Boltzmann transport, 2 runs (12 atoms, 10 bands): 57 s (4,864 irreducible k-points) and 9.6 min (13,682 irreducible k-points) on 32 vCPUs (Intel Xeon).", "Together these used 8.7 vCPU-hours."]}}